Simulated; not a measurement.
{"formula": "CaV2O6", "space_group": "C2/c", "property": "electric field gradients and quadrupole couplings", "method": {"name": "r²SCAN", "program": "dft", "known_error": "In our tests on 74 crystals, 83 quadrupole couplings of various elements lay typically 10% from the measured ones, and within 25% four times in five, though small ones can be far off."}, "notes": ["The gradients are for atoms at rest. Vzz is the tensor's principal value of largest size. A coupling is the size of eQVzz/h, for the isotope's tabulated quadrupole moment Q (Stone, IAEA, INDC(NDS)-0833, 2021). A site's number counts its element's sites in the structure's order.", "The remaining notes are on the crystal's structure and ground state.", "In our tests on thirteen oxides of pentavalent V, the gap in r²SCAN was from 13% narrower than the measured one to 30% wider, and more often wider."], "structure": {"cell": {"a": 10.572, "b": 9.799, "c": 5.902, "beta": 109.81}, "sites": [["Ca", "4e", 0, 0.1074, 0.25], ["V", "8f", 0.2011, 0.4204, 0.2384], ["O", "8f", 0.1311, 0.0672, 0.6533], ["O", "8f", 0.1397, 0.4968, 0.4537], ["O", "8f", 0.1551, 0.2601, 0.2099]], "relaxed_in": "r²SCAN", "starting_structure": "a calculated one from the Alexandria database"}, "values": {"sites": {"Ca": {"Vzz_1e21_V_per_m2": -0.94, "asymmetry": 0.3, "isotope": "43Ca", "quadrupole_coupling_size_MHz": 0.927, "highest_NQR_line_MHz": 0.197}, "V": {"Vzz_1e21_V_per_m2": -3.21, "asymmetry": 0.53, "Vzz_axis": "at 19° to its shortest bond (to O)", "isotope": "51V", "quadrupole_coupling_size_MHz": 4.04, "highest_NQR_line_MHz": 0.839}, "O1": {"Vzz_1e21_V_per_m2": -3.01, "asymmetry": 0.2, "isotope": "17O", "quadrupole_coupling_size_MHz": 1.87, "highest_NQR_line_MHz": 0.555}, "O2": {"Vzz_1e21_V_per_m2": 3.91, "asymmetry": 0.22, "isotope": "17O", "quadrupole_coupling_size_MHz": 2.42, "highest_NQR_line_MHz": 0.72}, "O3": {"Vzz_1e21_V_per_m2": -1.94, "asymmetry": 0.18, "isotope": "17O", "quadrupole_coupling_size_MHz": 1.2, "highest_NQR_line_MHz": 0.358}}}, "ground_state": {"method": "r²SCAN", "program": "dft", "energy_above_hull_meV_per_atom": 7, "magnetic_order": "none"}, "notes_on_the_results": {"notes": ["By Löwdin's projections, V's d orbitals hold 3.24 electrons, and dxy + dx²−y² − (dxz + dyz)/2 − dz² is −0.19, with z along the axis of Vzz. These counts move charge from anions to cations, so they compare only between sites with like neighbours, and to about 0.03 electron. A positive imbalance makes Vzz more positive, but uneven p orbitals, which aren't counted, often outweigh it.", "The remaining notes are on the crystal's structure and ground state.", "The crystal lies 7 meV per atom above another structure of this formula, one from the Materials Project in space group C2/m."]}, "run_times": {"this_property": ["r²SCAN single point with electric field gradients (18 atoms, 144 k-points): 11 s on 16 vCPUs (AMD EPYC).", "r²SCAN single point (18 atoms, 144 k-points): 16 s on 16 vCPUs (AMD EPYC).", "Together these used 7.2 vCPU-minutes."]}}